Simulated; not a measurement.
{"formula": "Ti2WGe6", "space_group": "C222", "property": "plasma frequency and Fermi velocity", "method": {"name": "r²SCAN", "program": "The DFT code and BoltzTraP2 26.3.1", "known_error": "In our tests on 28 metals, its plasma frequencies missed the measured ones by 13% in the median and were mostly too high, most of all in the magnets Fe and FeSn, at 1.7 and 2.6 times the measured."}, "notes": ["BoltzTraP2 interpolated the bands from 248 irreducible k-points. The sums over the Fermi surface are at 300 K, without spin–orbit coupling. The plasma frequency is Drude's, unscreened. All electrons are taken to have one mean free path λ, which isn't calculated. Correlations that make electrons heavier are left out."], "structure": {"cell": {"a": 4.891, "b": 8.484, "c": 6.7}, "sites": [["Ti", "4k", 0.25, 0.25, 0.6671], ["W", "2a", 0, 0, 0], ["Ge", "4g", 0, 0.3314, 0], ["Ge", "8l", 0.242, 0.4179, 0.3324]], "relaxed_in": "r²SCAN", "starting_structure": "a calculated one, made by putting other elements into a structure from the Materials Project or the Crystallography Open Database and relaxing it with the learned potential PET-OMat"}, "values": {"plasma_frequency_eV": 3.53, "rms_fermi_velocity_1e5_m_per_s": 5.31, "resistivity_times_mean_free_path_1e-16_ohm_m2": 22.7, "lowest_plasma_frequency_eV": 3.29, "highest_plasma_frequency_eV": 3.81, "resistivity_times_mean_free_path_along_best_axis_1e-16_ohm_m2": 22.2, "resistivity_times_mean_free_path_along_worst_axis_1e-16_ohm_m2": 23.5}, "ground_state": {"method": "r²SCAN", "program": "dft", "energy_above_hull_meV_per_atom": 74, "magnetic_order": "none"}, "notes_on_the_results": {"notes": ["The plasma frequency is 3.81 eV along c, 3.46 along b and 3.29 along a, with a root mean square of 3.53. On their own k-mesh, these sums have 0.26 states per eV and atom at the Fermi level.", "The resistivity times λ is 22.2 × 10⁻¹⁶ Ω m² along b, 22.6 along c and 23.5 along a, with a harmonic mean of 22.7."]}, "run_times": {"this_property": ["r²SCAN single point with band energies (9 atoms, 320 k-points, bands at 111 k-points): 26 s on 4 vCPUs (AMD EPYC).", "r²SCAN single point with band energies, 2 runs (9 atoms, 320 k-points): 15 s (bands at 248 k-points) and 18 s (bands at 320 k-points) on 16 vCPUs (AMD EPYC).", "BoltzTraP2, band interpolation and Boltzmann transport, 2 runs (9 atoms, 5 bands): 7 s (111 irreducible k-points) and 7 s (248 irreducible k-points) on 4 vCPUs (AMD EPYC).", "Together these used 11 vCPU-minutes."]}}